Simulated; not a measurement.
{"formula": "Sr2YGaS5", "space_group": "Cmc2_1", "property": "refractive index and optical absorption", "method": {"name": "r²SCAN by independent particles, moved to HSE06's gap, without excitons, local fields, phonons or spin–orbit coupling", "program": "dft", "known_error": "In our tests on 54 crystals with direct gaps over 1.2 eV, it missed the refractive index measured below the gap by 3% on average, while Abbe numbers were about a quarter too high, and absorption near the edge was often only half the measured."}, "notes": ["The onsets share the error of HSE06's gap. In our tests on 150 semiconductors to which it gave 1 to 4 eV, HSE06 missed the measured gap by 0.3 eV on average, and was up to about 1 eV too narrow in ionic ones.", "The remaining notes are on the crystal's structure and ground state.", "The gap in r²SCAN is typically 20 to 30% too narrow, by our tests."], "values": {"refractive_index_at_long_wavelengths": 2.26, "electronic_permittivity": 5.11, "refractive_index_at_589_nm": 2.36, "refractive_index_at_589_nm_by_polarisation": {"along a": 2.39, "along b": 2.33, "along c": 2.37}, "birefringence_at_long_wavelengths": 0.054, "birefringence_at_589_nm": 0.067, "abbe_number": 16, "onset_of_direct_absorption_at_1_per_μm_eV": 2.99, "onset_above_band_gap_eV": 0.14, "onset_of_direct_absorption_at_10_per_μm_eV": 4.28, "direct_absorption_at_589_nm_per_μm": 0, "efficiency_of_an_ideal_solar_cell_0.5_μm_thick_by_direct_absorption_percent": 4.6}, "structure": {"cell": {"a": 3.94, "b": 17.787, "c": 12.364}, "sites": [["Sr", "4a", 0, 0.1158, 0], ["Sr", "4a", 0, 0.126, 0.3568], ["Y", "4a", 0, 0.2069, 0.6545], ["Ga", "4a", 0, 0.4439, 0.2515], ["S", "4a", 0, 0.0438, 0.6482], ["S", "4a", 0, 0.2935, 0.0069], ["S", "4a", 0, 0.319, 0.3097], ["S", "4a", 0, 0.3542, 0.6755], ["S", "4a", 0, 0.4975, 0.9094]], "relaxed_in": "r²SCAN", "starting_structure": "a calculated one from the Alexandria database"}, "ground_state": {"method": "r²SCAN", "program": "dft", "energy_above_hull_meV_per_atom": 19, "magnetic_order": "none"}, "notes_on_the_results": {"notes": ["Every transition is moved up by 0.62 eV, which makes the least direct gap 2.85 eV, as in HSE06. That is also its band gap.", "The transition across r²SCAN's least direct gap, at Γ, is weak: its Kane energy 2|p|²/m is 0.64 eV, as a mean over polarisations (0.00 along a, 1.9 along b and 0.00 along c). The first transition at that point whose mean Kane energy is 1 eV or more lies 0.11 eV higher.", "Some polarisation reaches 1 per μm at 2.92 eV, and at 3.06 eV all of them do, a spread of 0.13 eV. By axis, it is first reached at 3.06 eV along a, 2.92 eV along b and 2.98 eV along c.", "Up to 10 eV, the mean ε₂, smoothed, has a peak of 8.6 at 7.6 eV.", "Sunlight (AM1.5G) offers 2.7 mA/cm² above the band gap of 2.85 eV, of which a film 500 nm thick on a mirror, with no reflection at its front, absorbs 2.0. With only the radiative loss of a perfect absorber with that gap, a film's efficiency would be 4.6%."]}, "run_times": {"this_property": ["HSE06 single point with band energies (18 atoms, 24 k-points, bands at 2 k-points): 47 s on 16 vCPUs (AMD EPYC).", "r²SCAN single point with independent-particle optics, 2 runs (18 atoms, 81 k-points): 71 s (1 k-point for the optics, 61 empty bands) and 20 min (110 empty bands) on 4 vCPUs (AMD EPYC).", "Together these used 99 vCPU-minutes."]}}